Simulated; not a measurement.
{"formula": "BiSbTe3", "space_group": "P2/m", "property": "core-level shift in X-ray photoemission", "of": {"line": "Te 3d", "reference": "NiTe₂, in space group 164"}, "method": {"name": "r²SCAN without spin–orbit coupling, with a core electron taken out of one atom in a supercell of 40 atoms, and the valence electrons relaxed (ΔSCF). Our own script subtracts the reference crystal's result", "program": "VASP 6.6.1, with our DFT code and pydefect 0.10.1 for a charged supercell's images", "known_error": "In our tests on 31 lines of mostly covalent crystals with a gap and no oxygen or halogen, it missed the measured shifts by 0.3 eV on average, usually too high, and by about 0.9 in diamond, AlN and ZnS, while in ionic oxides most shifts were about 1 eV too high."}, "notes": ["The hole leaves the supercell charged. The screening part includes a correction of +0.06 eV for its periodic images, with the electrons' permittivity of 20.7 to 33.9 that our DFT code gives in r²SCAN.", "Counted from the valence band's top, as the known error's measurements of such crystals are too, a shift tells as much of that top as of the atom's charge. Counted from the Fermi level, as most spectra are, the line would lie higher by up to that top's real distance from the conduction band. The top is r²SCAN's, whose error differs between kinds of state, so a small shift between two crystals with unlike tops may be the functional's.", "If the valence band's top is mainly of the p states of Te, spin–orbit coupling would raise it, and the shift with it, by tenths of an eV.", "The sites of Te are numbered as the structure lists them, and a value without a site is the mean over its atoms.", "A positive shift is a higher binding energy than the reference's. The initial-state part is from the level's depth in the ground state, and the screening part is positive where the hole is screened less well than in the reference. Satellites, vibrations and surfaces are left out.", "The level's depth is from the crystal's own cell, and the screening part from two runs of the supercell with the same settings, with the hole and without. There the hole's atom is a species of its own, and the others may have softer PAW files.", "The reference was calculated at its measured structure.", "The remaining notes are on the crystal's structure and ground state.", "The ground state's two gaps alone don't show whether spin–orbit coupling has inverted the bands.", "Without spin–orbit coupling, the gap in r²SCAN+rVV10 of a compound of Pb, Bi or Po can be far wider than the real one, as it is in PbTe and Bi₂Te₃.", "With spin–orbit coupling a gap in r²SCAN+rVV10 is usually too narrow, unless the bands are inverted, so it needn't be nearer the real one than the gap without."], "structure": {"cell": {"a": 7.521, "b": 4.338, "c": 10.715, "beta": 103.49}, "sites": [["Bi", "2m", 0.3964, 0, 0.1946], ["Sb", "2n", 0.1015, 0.5, 0.8087], ["Te", "1a", 0, 0, 0], ["Te", "1e", 0.5, 0.5, 0], ["Te", "2m", 0.207, 0, 0.6467], ["Te", "2n", 0.2762, 0.5, 0.3593]], "relaxed_in": "r²SCAN+rVV10", "starting_structure": "an ordered model of a disordered alloy, made by putting other elements into a structure from the Materials Project or the Crystallography Open Database and relaxing it with the learned potential PET-OMat"}, "values": {"binding_energy_from_the_valence_band_top_eV": 572.31, "binding_energy_shift_eV": -0.31, "initial_state_part_eV": -0.6, "screening_part_eV": 0.29, "binding_energy_from_the_valence_band_top_by_site_eV": {"Te1": 572.23, "Te2": 572.2, "Te3": 572.37, "Te4": 572.34}, "binding_energy_shift_by_site_eV": {"Te1": -0.39, "Te2": -0.42, "Te3": -0.25, "Te4": -0.28}, "initial_state_part_by_site_eV": {"Te1": -0.72, "Te2": -0.78, "Te3": -0.5, "Te4": -0.55}, "screening_part_by_site_eV": {"Te1": 0.33, "Te2": 0.36, "Te3": 0.25, "Te4": 0.28}, "counted_from": "the valence band's top", "reference_counted_from": "the Fermi level"}, "ground_state": {"method": "r²SCAN+rVV10", "program": "our DFT code", "energy_above_hull_meV_per_atom": 0, "magnetic_order": "none"}, "run_times": {"this_property": ["Our DFT code, r²SCAN DFPT permittivity and Born charges with their ground state (10 atoms, 96 k-points, 675-point k-mesh for the density and further k-points of its own for the field's response): 5.7 min on 16 vCPUs (AMD EPYC).", "pydefect, image-charge correction: 2 s on 4 vCPUs (Intel Xeon).", "Its runs, timed or not, include those on its reference."]}}